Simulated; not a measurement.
{"formula": "Sr4SeS3", "space_group": "C2/m", "property": "surface energy and band edges", "of": {"face": "(3 1 -1)", "termination": "Sr4SeS3, with Sr4SeS3 at 3.04 Å beneath it as cut"}, "method": {"name": "r²SCAN+rVV10 on a slab, with HSE06 for the band edges that are marked so", "program": "dft", "known_error": "In our tests on ten faces, ionisation energies were on average 0.4 eV off in HSE06 and 0.8 in r²SCAN, and up to 1.1 and 1.7 too low (MgO), and seven faces' affinities 0.3 and 0.4 eV off on average, and up to 0.9 and 1.2; the surface energy is untested."}, "notes": ["The cut breaks 8.1 Sr–S (3.01 to 3.03 Å) and 2.7 Sr–Se (3.08 Å) bonds per nm², for the two new faces together.", "The slab is bare and stoichiometric. A learned potential (PET-OMat) chose its cut and starting positions, from which r²SCAN+rVV10 relaxed it, with its middle held. A reconstruction may have been missed.", "The remaining notes are on the crystal's structure and ground state.", "The gap in r²SCAN+rVV10 is typically 20 to 30% too narrow, by our tests."], "structure": {"cell": {"a": 14.241, "b": 4.293, "c": 7.44, "beta": 100.04}, "sites": [["Sr", "4i", 0.1255, 0, 0.3804], ["Sr", "4i", 0.3714, 0, 0.129], ["Se", "2a", 0, 0, 0], ["S", "2d", 0, 0.5, 0.5], ["S", "4i", 0.2514, 0, 0.7491]], "relaxed_in": "r²SCAN+rVV10", "starting_structure": "a calculated one from the Materials Project", "slab": {"atoms": 48, "thickness_A": 18.2, "surface_cell": {"a": 8.59, "b": 9.6, "gamma": 63.4}}}, "values": {"surface_energy_J_per_m2": 0.55, "ionisation_energy_eV": 4.79, "electron_affinity_eV": 2.07, "ionisation_energy_hse06_eV": 5.09, "electron_affinity_hse06_eV": 1.82, "gap_at_face_eV": 2.72, "tensile_surface_stress_averaged_over_directions_N_per_m": 0.9, "outer_atoms_move_out_from_slab_middle_A": {"Sr": -0.06, "S": -0.02, "Se": 0.1}}, "ground_state": {"method": "r²SCAN+rVV10", "program": "dft", "energy_above_hull_meV_per_atom": 5, "magnetic_order": "none"}, "run_times": {"this_property": ["The learned potential PET-OMat, first guess at the structure, which DFT may not use (8 atoms): 9 s on 4 vCPUs (AMD EPYC).", "The learned potential PET-OMat, screening and relaxations of candidate slabs, 3 runs (at most 128 atoms): from 25 s (1 face) to 2.4 min (16 faces) on 16 vCPUs (AMD EPYC), summing to 3.4 min.", "r²SCAN+rVV10 relaxation in a fixed cell (32 atoms, 4 k-points, cell with vacuum, 4 steps): 3 s on one H100 GPU.", "r²SCAN+rVV10 relaxation in a fixed cell (32 atoms, 4 k-points, cell with vacuum, 4 steps): 12 s on 16 vCPUs (AMD EPYC).", "r²SCAN+rVV10 single point (32 atoms, 9 k-points, cell with vacuum): 15 s on 16 vCPUs (AMD EPYC).", "r²SCAN+rVV10 single point, 3 runs: from 11 s (8 atoms, 80 k-points) to 35 s (32 atoms, 10 k-points, cell with vacuum) on 4 vCPUs (Intel Xeon), summing to 60 s.", "r²SCAN+rVV10 relaxation in a fixed cell, 4 runs (4 k-points, cell with vacuum, 4 steps): from 22 s (48 atoms) to 57 s (80 atoms) on 16 vCPUs (AMD EPYC), summing to 2.3 min.", "r²SCAN+rVV10 single point, 7 runs: from 9 s (16 atoms, 36 k-points) to 48 s (80 atoms, 6 k-points, cell with vacuum) on 16 vCPUs (AMD EPYC), summing to 2.7 min.", "r²SCAN+rVV10 single point (32 atoms, 3 k-points, cell with vacuum): 22 s on 4 vCPUs (AMD EPYC).", "r²SCAN+rVV10 single point with band energies, 3 runs (cell with vacuum): from 48 s (48 atoms, 10 k-points, bands at 21 k-points) to 2.1 min (80 atoms, 6 k-points, bands at 17 k-points) on 16 vCPUs (AMD EPYC), summing to 3.8 min.", "r²SCAN+rVV10 single point with band energies, 2 runs (8 atoms, bands at 1 k-point): 7 s (48 k-points) and 7 s (36 k-points) on 4 vCPUs (AMD EPYC).", "HSE06 single point (8 atoms, 48 k-points): 13 s on 16 vCPUs (AMD EPYC).", "HSE06 single point, 3 runs (cell with vacuum): from 33 s (32 atoms, 3 k-points) to 96 s (48 atoms, 4 k-points) on 16 vCPUs (AMD EPYC), summing to 2.8 min.", "Together these used 4.3 vCPU-hours and 3 s of an H100.", "These runs were for 3 cuts of its faces together."]}}